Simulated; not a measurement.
{"material": "amorphous SiO₂/largely crystalline HfO₂ with an oxide layer of 50% Ce and 50% Sr", "family": "dipole layers between amorphous silica and largely crystalline hafnia", "design": {"dopant": "Sr", "codopant": "Ce", "share": 50}, "added_cations_1e14_per_cm2": {"Ce": 3.63, "Sr": 3.63}, "method": "Learned potentials made this structure. NEP89 quenched the two films, and PET-MAD relaxed them, and then, with every mass set to 25 u, melted the middle of the stack at 5000 K, held it at 3200 K for 4.5 ps, cooled it to 1400 K in 9 ps and then to 100 K, and relaxed it. r²SCAN at 500 eV (PAW, Γ point, dipole correction) then relaxed it for up to 12 steps, towards 0.12 eV/Å. Atoms tagged 0 stayed where the potentials put them, and those tagged 2 moved as one body. The undoped stacks' and crystalline oxides' values were calculated beforehand in the DFT code, with the same PAW files. A threshold shift is the vacuum step of a blank, which is the same stack with a layer of HfO₂, less this stack's.", "check_against_measurements": "This method missed its check: for six elements, differences between mean shifts were 0.32 V off, where 0.25 was allowed and predicting no change gives 0.44. That supports a large change's direction, and not its size. The other quantities are unchecked. No measured shift was compared for Ce. Measured with Sr alone, in other stacks: the most negative of five caps of unknown dose (Kirsch et al., Applied Physics Letters, 2008), whose shifts were 0.25 to 0.6 V in size (Sivasubramani et al., VLSI Symposium 2007).", "limits": "There is no silicon channel, gate metal or fixed charge, and the layer was put at the interface by hand. The potentials have no explicit long-range electrostatics. PET-MAD's energies favour large dipoles more than r²SCAN's do, so it probably exaggerates differences between layers. The slab's free faces can set its gap. The melt's height is fixed by an assumed volume for each oxide, which the added thickness mostly repeats.", "note": "This is one small glass. Its step scatters from glass to glass by 0.6 to 1.2 V, depending on the layer, so only the mean of many is a prediction. A state's shares are as the DFT code divides it among the atoms, and another division would give other shares.", "zero_of_the_shifts": "The blank only adds HfO₂ to HfO₂, which should shift nothing, yet its vacuum step lies 0.26 ± 0.05 V from that of the stack with no layer, for an unknown cause. So the zero of these shifts is unsure by about that much, and those from the blank were mostly more negative than the measured ones.", "threshold_shift_of_all_cells_V": {"mean": -0.709, "standard_error": 0.071, "cells": 123, "mean_from_the_stack_with_no_layer": -0.44}, "r2SCAN": {"vacuum_step_hafnia_less_silica_eV": -0.444, "slab_gap_eV": 0.852, "highest_filled_state_shares": {"O": 0.95, "Si": 0.0, "Hf": 0.05, "Sr": 0.0, "Ce": 0.0}, "lowest_empty_state_shares": {"O": 0.03, "Si": 0.0, "Hf": 0.0, "Sr": 0.0, "Ce": 0.97}, "threshold_shift_V": -1.385, "largest_force_left_eV_per_angstrom": 1.359, "dopants": {"Ce": {"effective_coordination_number": 4.99, "oxygen_bond_angstrom": 2.2, "share_of_its_oxygens_on_Si": 0.47, "share_of_its_oxygens_on_Hf": 0.58}, "Sr": {"effective_coordination_number": 5.37, "oxygen_bond_angstrom": 2.515, "share_of_its_oxygens_on_Si": 0.5, "share_of_its_oxygens_on_Hf": 0.5}}, "Si_O_Si_bridges": 40, "oxygens_on_one_Si": 17, "O_O_bonds": 0}, "structure_from_the_learned_potentials": {"cell_angstrom": [10.5, 10.5, 29.0], "elements": "O O Si O O Si O O O O Si Si O Si O O Si Si Si O Si O O O Si Si O O O O Si Si O O O O Si O O O O O Si O Si Si O Si O O O O Si O O O O O O O O Si O Si Si Si O O Si O O O O O Hf O O O O O O Hf Hf Hf Hf O Hf Hf O O O O O O O Hf O Hf O O O O O O Hf O Hf Hf O O Hf O Hf O O O O O Hf Hf Hf O O Hf O O O Hf O O O Hf Hf O O Hf O O O O Hf Hf O O Sr Ce O O O O O Ce O O Ce O O Ce Sr Sr O O O Sr", "tags": "10011100110111100111001010010100011010000001010000110001011001111111010121122121211112211111222221211221122211222122111111112222111221221211222211111111111111111111", "positions_angstrom": [[7.29, 6.382, 15.428], [4.109, 6.675, 7.229], [1.584, 4.051, 7.752], [9.175, 9.482, 12.04], [5.94, 3.917, 10.868], [2.359, 5.65, 10.347], [2.352, 7.379, 5.476], [8.678, 5.124, 7.369], [3.0, 1.615, 10.072], [8.815, 3.433, 9.461], [1.629, 8.667, 6.196], [6.779, 7.824, 14.972], [6.804, 10.382, 12.672], [1.672, 8.631, 9.407], [4.207, 10.146, 12.699], [1.655, 8.47, 7.822], [7.398, 9.168, 8.285], [2.838, 1.016, 16.868], [9.36, 9.842, 10.463], [1.099, 6.992, 13.753], [3.836, 0.393, 6.054], [2.869, 3.189, 7.284], [8.072, 8.598, 14.239], [0.127, 3.354, 7.588], [0.942, 5.455, 13.247], [7.943, 5.652, 6.005], [7.91, 9.407, 5.185], [0.234, 9.158, 9.955], [6.96, 10.434, 7.365], [1.884, 7.156, 10.049], [5.672, 6.67, 7.649], [6.789, 10.482, 5.744], [5.194, 10.15, 5.504], [2.956, 9.562, 9.719], [2.892, 2.42, 16.112], [5.534, 3.272, 6.41], [8.227, 9.936, 13.308], [0.074, 8.82, 5.708], [6.182, 8.06, 8.344], [6.534, 6.389, 6.317], [7.602, 4.289, 5.133], [2.514, 9.981, 5.802], [3.943, 3.288, 6.054], [5.323, 0.159, 9.85], [9.007, 8.393, 5.911], [5.407, 0.63, 13.203], [3.984, 0.674, 7.659], [2.973, 6.073, 6.223], [8.116, 2.613, 7.036], [3.692, 1.853, 5.3], [7.028, 4.115, 13.376], [1.82, 4.48, 9.337], [9.042, 3.619, 7.884], [3.614, 4.779, 5.4], [7.008, 1.477, 5.1], [6.423, 6.517, 10.941], [8.846, 6.849, 5.358], [1.72, 5.184, 11.773], [7.909, 2.357, 11.647], [8.65, 8.45, 7.509], [5.913, 5.393, 8.617], [3.881, 0.433, 9.299], [9.416, 0.894, 10.068], [9.173, 2.389, 10.659], [6.587, 3.173, 12.176], [5.604, 5.359, 10.239], [1.489, 1.202, 13.29], [3.975, 5.635, 10.414], [7.038, 2.917, 5.87], [7.959, 9.304, 9.793], [1.665, 5.462, 6.974], [5.382, 2.129, 12.6], [0.546, 5.988, 23.894], [0.173, 9.198, 15.945], [2.86, 4.269, 19.735], [8.186, 7.729, 21.885], [5.465, 0.734, 22.08], [3.974, 0.808, 18.028], [8.23, 2.477, 23.84], [1.397, 7.578, 17.921], [0.54, 2.488, 23.899], [1.577, 3.933, 16.051], [2.814, 7.679, 19.69], [0.116, 5.921, 18.519], [7.92, 7.635, 19.782], [0.538, 9.491, 23.9], [6.938, 4.229, 23.467], [5.516, 9.421, 18.564], [9.326, 9.497, 20.179], [6.807, 3.846, 17.871], [5.887, 8.663, 16.044], [6.804, 2.517, 20.093], [8.186, 4.226, 21.882], [8.23, 9.474, 23.846], [5.465, 4.234, 22.077], [1.688, 7.739, 23.471], [0.215, 0.736, 22.083], [2.724, 0.736, 19.843], [2.936, 7.745, 21.884], [4.115, 2.411, 20.214], [6.858, 5.906, 19.775], [8.186, 0.726, 21.887], [5.465, 7.737, 22.079], [0.395, 5.69, 16.304], [5.482, 2.528, 18.569], [0.213, 7.738, 22.084], [4.35, 2.484, 22.366], [6.936, 7.729, 23.47], [9.33, 0.851, 18.216], [4.016, 5.99, 20.22], [1.686, 0.739, 23.474], [8.235, 5.973, 23.84], [9.601, 2.483, 22.368], [9.348, 2.466, 20.216], [5.789, 2.482, 23.894], [2.981, 9.49, 23.844], [1.637, 9.505, 19.785], [1.445, 4.144, 18.109], [7.918, 4.254, 19.708], [1.19, 7.452, 15.72], [0.043, 2.505, 18.566], [4.108, 4.029, 18.196], [4.146, 9.631, 20.218], [7.924, 0.724, 19.786], [2.936, 4.237, 21.881], [2.986, 5.989, 23.835], [2.984, 2.492, 23.843], [9.603, 5.983, 22.368], [1.859, 4.402, 14.137], [0.05, 2.721, 16.145], [9.375, 5.917, 20.232], [9.599, 9.486, 22.372], [6.935, 0.729, 23.471], [6.498, 0.736, 18.254], [5.792, 5.982, 23.891], [4.353, 5.986, 22.362], [6.821, 9.505, 20.143], [0.215, 4.234, 22.083], [9.348, 7.532, 18.271], [9.397, 4.22, 18.246], [1.691, 4.236, 23.469], [4.349, 9.486, 22.37], [5.788, 9.482, 23.898], [2.936, 0.743, 21.888], [7.957, 6.247, 12.722], [0.406, 0.693, 14.974], [1.576, 5.965, 19.88], [9.91, 5.033, 13.325], [2.617, 10.335, 15.81], [0.1, 2.766, 11.319], [6.78, 7.983, 18.215], [4.162, 9.043, 14.737], [5.726, 7.76, 13.691], [5.297, 0.492, 14.796], [0.005, 9.395, 18.302], [4.063, 8.017, 18.23], [8.966, 0.598, 14.129], [2.111, 2.482, 11.752], [8.399, 4.253, 15.502], [5.389, 8.701, 11.09], [3.114, 7.371, 15.584], [1.477, 0.95, 17.835], [1.553, 2.427, 19.952], [5.487, 6.056, 17.619]]}, "structure_after_r2SCAN": {"cell_angstrom": [10.5, 10.5, 29.0], "elements": "O O Si O O Si O O O O Si Si O Si O O Si Si Si O Si O O O Si Si O O O O Si Si O O O O Si O O O O O Si O Si Si O Si O O O O Si O O O O O O O O Si O Si Si Si O O Si O O O O O Hf O O O O O O Hf Hf Hf Hf O Hf Hf O O O O O O O Hf O Hf O O O O O O Hf O Hf Hf O O Hf O Hf O O O O O Hf Hf Hf O O Hf O O O Hf O O O Hf Hf O O Hf O O O O Hf Hf O O Sr Ce O O O O O Ce O O Ce O O Ce Sr Sr O O O Sr", "tags": "10011100110111100111001010010100011010000001010000110001011001111111010121122121211112211111222221211221122211222122111111112222111221221211222211111111111111111111", "positions_angstrom": [[8.232, 6.483, 15.514], [4.109, 6.675, 7.229], [1.584, 4.051, 7.752], [9.309, 9.932, 11.953], [6.143, 3.952, 11.0], [2.433, 5.678, 10.238], [2.352, 7.379, 5.476], [8.678, 5.124, 7.369], [3.262, 1.785, 10.03], [8.844, 3.496, 9.472], [1.629, 8.667, 6.196], [7.814, 7.948, 15.048], [7.232, 10.63, 13.446], [1.697, 8.679, 9.388], [4.783, 10.025, 13.35], [1.655, 8.47, 7.822], [7.398, 9.168, 8.285], [4.068, 1.069, 16.468], [9.444, 9.959, 10.352], [1.344, 7.035, 13.533], [3.836, 0.393, 6.054], [2.869, 3.189, 7.284], [8.954, 8.703, 14.151], [0.127, 3.354, 7.588], [1.128, 5.498, 13.111], [7.943, 5.652, 6.005], [7.91, 9.407, 5.185], [0.205, 9.034, 9.94], [6.96, 10.434, 7.365], [2.144, 7.218, 9.961], [5.672, 6.67, 7.649], [6.789, 10.482, 5.744], [5.194, 10.15, 5.504], [2.797, 9.786, 9.724], [3.642, 2.442, 15.654], [5.534, 3.272, 6.41], [8.814, 10.202, 13.5], [0.074, 8.82, 5.708], [6.182, 8.06, 8.344], [6.534, 6.389, 6.317], [7.602, 4.289, 5.133], [2.514, 9.981, 5.802], [3.943, 3.288, 6.054], [5.328, 0.019, 9.874], [9.007, 8.393, 5.911], [5.722, 0.76, 13.82], [3.984, 0.674, 7.659], [2.973, 6.073, 6.223], [8.116, 2.613, 7.036], [3.692, 1.853, 5.3], [7.349, 3.985, 13.443], [1.823, 4.48, 9.306], [9.042, 3.619, 7.884], [3.614, 4.779, 5.4], [7.008, 1.477, 5.1], [6.312, 6.594, 11.01], [8.846, 6.849, 5.358], [1.639, 5.26, 11.573], [8.026, 2.193, 11.577], [8.65, 8.45, 7.509], [5.913, 5.393, 8.617], [3.927, 0.447, 9.294], [9.574, 0.962, 9.769], [9.279, 2.366, 10.564], [6.793, 3.078, 12.256], [5.652, 5.341, 10.274], [2.089, 1.35, 13.125], [3.997, 5.324, 10.448], [7.038, 2.917, 5.87], [8.006, 9.392, 9.781], [1.665, 5.462, 6.974], [5.613, 2.063, 12.831], [1.785, 6.02, 23.597], [0.874, 9.28, 15.74], [3.984, 4.333, 19.433], [9.425, 7.761, 21.588], [6.704, 0.765, 21.784], [5.122, 0.891, 17.756], [9.469, 2.509, 23.543], [2.474, 7.638, 17.565], [1.779, 2.52, 23.602], [2.463, 4.034, 15.733], [4.035, 7.781, 19.287], [1.228, 5.994, 18.272], [9.076, 7.656, 19.52], [1.778, 9.522, 23.604], [8.177, 4.26, 23.17], [6.728, 9.487, 18.235], [10.562, 9.562, 19.908], [7.924, 3.845, 17.638], [7.159, 9.076, 16.035], [7.976, 2.509, 19.84], [9.425, 4.258, 21.585], [9.469, 9.506, 23.549], [6.704, 4.265, 21.78], [2.927, 7.771, 23.175], [1.454, 0.768, 21.786], [3.9, 0.837, 19.523], [4.175, 7.776, 21.588], [5.321, 2.403, 19.948], [8.06, 5.88, 19.606], [9.425, 0.757, 21.59], [6.704, 7.768, 21.782], [1.206, 5.716, 16.079], [6.628, 2.489, 18.313], [1.452, 7.77, 21.788], [5.589, 2.516, 22.069], [8.175, 7.761, 23.173], [10.542, 0.906, 17.915], [5.232, 6.103, 19.79], [2.925, 0.77, 23.178], [9.474, 6.005, 23.543], [10.84, 2.515, 22.072], [10.55, 2.481, 19.947], [7.028, 2.514, 23.597], [4.22, 9.522, 23.548], [2.868, 9.543, 19.507], [2.567, 4.259, 17.784], [9.084, 4.235, 19.488], [1.759, 7.495, 15.408], [1.236, 2.577, 18.304], [5.204, 3.954, 17.916], [5.35, 9.563, 19.858], [9.145, 0.77, 19.508], [4.176, 4.268, 21.584], [4.226, 6.02, 23.538], [4.223, 2.523, 23.546], [10.842, 6.014, 22.071], [2.195, 4.418, 13.786], [0.972, 2.809, 16.009], [10.57, 5.984, 19.969], [10.838, 9.517, 22.075], [8.174, 0.76, 23.175], [7.729, 0.777, 17.961], [7.032, 6.014, 23.594], [5.592, 6.017, 22.066], [8.07, 9.557, 19.818], [1.454, 4.265, 21.786], [10.456, 7.62, 17.997], [10.529, 4.263, 18.04], [2.93, 4.268, 23.173], [5.588, 9.518, 22.073], [7.027, 9.513, 23.601], [4.175, 0.774, 21.591], [8.038, 6.105, 12.72], [1.293, 0.778, 14.961], [2.78, 6.074, 19.559], [10.136, 5.029, 13.302], [3.345, 10.195, 15.774], [0.172, 2.734, 11.287], [7.772, 7.875, 18.075], [4.992, 8.761, 15.274], [6.54, 7.733, 13.982], [5.482, 0.884, 15.411], [1.217, 9.478, 18.079], [5.114, 8.227, 17.576], [9.767, 0.771, 14.244], [2.266, 2.742, 11.576], [9.24, 4.234, 15.488], [5.923, 8.96, 11.487], [3.649, 7.2, 15.037], [2.724, 1.104, 17.631], [2.756, 2.557, 19.707], [6.617, 5.934, 17.557]]}, "run_times": ["melt and quench of 2 cells with the learned potential PET-MAD, 64 runs (164 atoms): 2,319 to 6,924 s each on 4 vCPUs (AMD EPYC, Intel Xeon).", "r²SCAN relaxation, 128 runs (164 atoms): 512 to 8,379 s each on 16 vCPUs (AMD EPYC, Intel Xeon).", "HSE06 single point, 4 runs (164 atoms): 915 to 1,430 s each on 16 vCPUs (Intel Xeon)."]}